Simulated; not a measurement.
{"formula": "Y3PtO", "space_group": "Cmcm", "property": "relaxed structure and formation energy", "method": {"name": "r²SCAN", "program": "dft", "known_error": "On compounds other than oxides and halides in our tests, it missed measured formation enthalpies by 0.06 eV per atom and volumes by 1.6% on average. Its competing phases and elements may have used any of our builds. Put on one zero, their energies agreed within 0.13 meV per atom in nine of ten, but about one magnetic run in fifty ended in another state."}, "notes": ["A learned potential took the relaxation's first steps, and DFT finished it. No distortion of lower symmetry was looked for, except any that an order of spins or orbitals brings, so the crystal may be unstable against one.", "The values with spin–orbit coupling rest on a further run, with no atom moved. All the others leave it out.", "The hull is built from a list of measured and predicted phases of these elements, in the same method. Most of those were relaxed by a learned potential and then loosely by DFT, which in a few left the potential's cell as it was.", "In our tests the cohesive energies of 22 transition metals missed by 0.4 eV per atom on average, and a compound carries its elements' errors in proportion.", "The states at the Fermi level are averaged over about 0.1 eV.", "A label such as Y1 counts that element's sites, in the structure's order.", "The formation energy is relative to hcp Y (ferromagnetic in r²SCAN, unlike the real metal; the moments lower that metal by about 40 meV per Y atom), fcc Pt and O₂ molecules.", "Our list of phases has no other structure of this formula, so none was compared."], "values": {"formation_energy_eV_per_atom": -1.828, "energy_above_hull_meV_per_atom": 63, "cohesive_energy_eV_per_atom": 6.0, "band_gap_eV": 0.0, "states_at_fermi_level_per_eV_per_atom": 0.67, "unenhanced_sommerfeld_coefficient_mJ_per_K2_per_mol_of_atoms": 1.59, "density_g_per_cm3": 7.67, "volume_Å3_per_atom": 20.69, "magnetic_order": "none", "formation_energy_with_spin_orbit_eV_per_atom": -1.824, "band_gap_with_spin_orbit_eV": 0.0, "states_at_fermi_level_with_spin_orbit_per_eV_per_atom": 0.64, "dimensions_of_bonding": 3, "is_polar": false, "nearest_neighbours_Å": {"Y–O": 2.46, "Y–Pt": 2.88}, "neighbours": {"Y1": "2 O at 2.46 Å (143° apart), 2 Pt at 2.88 Å and 10 Y (4 at 3.46, 4 at 3.56 and 2 at 3.66 Å)", "Y2": "2 O at 2.50 Å (94° apart), 3 Pt (2 at 2.90 and 1 at 3.27 Å) and 10 Y at 3.40 to 3.66 Å", "Pt": "8 Y (2 at 2.88, 4 at 2.90 and 2 at 3.27 Å)", "O": "6 Y (2 at 2.46 and 4 at 2.50 Å) [OY₆ octahedron, angles 86 to 94°]"}, "shortest_distances_of_other_pairs_Å": {"Pt–Pt": 3.66}, "lowest_mixture_of_other_formulas": [{"formula": "Y2Pt", "space_group": "Pnma", "share_of_atoms": 0.4, "formation_energy_eV_per_atom": -0.998, "structure_is_from": "the Materials Project"}, {"formula": "Y2O3", "space_group": "Ia-3", "share_of_atoms": 0.333, "formation_energy_eV_per_atom": -3.871, "structure_is_from": "the Materials Project"}, {"formula": "Y3Pt", "space_group": "Pnma", "share_of_atoms": 0.267, "formation_energy_eV_per_atom": -0.756, "structure_is_from": "the Materials Project"}], "energy_above_that_mixture_meV_per_atom": 63}, "structure": {"cell": {"a": 3.665, "b": 12.1, "c": 9.333}, "sites": [["Y", "4c", 0, 0.0653, 0.25], ["Y", "8f", 0, 0.369, 0.0655], ["Pt", "4c", 0, 0.7489, 0.25], ["O", "4a", 0, 0, 0]], "relaxed_in": "r²SCAN", "before_relaxation": {"source": "a calculated one from the Alexandria database", "space_group": "Cmcm", "cell": {"a": 3.693, "b": 12.213, "c": 9.296}, "sites": [["Y", "4c", 0, 0.0628, 0.25], ["Y", "8f", 0, 0.3682, 0.0637], ["Pt", "4c", 0, 0.75, 0.25], ["O", "4a", 0, 0, 0]]}}, "notes_on_the_results": {"notes": ["The relaxed crystal is itself among the listed phases, one from Alexandria.", "Weak moments appear on a coarse mesh of k-points, but not on the finest."]}, "run_times": {"relaxation_and_ground_state": ["The learned potential PET-MAD, first guess at the structure, which DFT may not use (10 atoms): 15 s on 4 vCPUs (Intel Xeon).", "r²SCAN single point, 5 runs (10 atoms): from 12 s (160 k-points, light settings) to 28 s (160 k-points, spin-polarised, light settings) on 4 vCPUs (AMD EPYC), summing to 1.9 min.", "r²SCAN single point, 2 runs (10 atoms, 432 k-points, spin-polarised): 33 to 45 s each on 16 vCPUs (AMD EPYC).", "r²SCAN relaxation, 4 runs (10 atoms): from 11 s (180 k-points, 5 steps) to 51 s (180 k-points, spin-polarised, 7 steps) on 16 vCPUs (AMD EPYC), summing to 97 s.", "r²SCAN single point with band energies (10 atoms, 288 k-points, bands at 187 k-points): 12 s on 16 vCPUs (AMD EPYC).", "r²SCAN single point with density of states (10 atoms, 96 k-points, 768-point k-mesh for the density of states): 9 s on 16 vCPUs (AMD EPYC).", "r²SCAN+SOC single point with density of states (10 atoms, 96 k-points, 768-point k-mesh for the density of states): 23 s on 16 vCPUs (AMD EPYC).", "Together these used 67 vCPU-minutes."]}}